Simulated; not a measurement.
{"material": "amorphous LaPO₄ on 4H-SiC", "family": "amorphous insulators on GaN and silicon carbide", "design": {"channel": "4H-SiC", "host": "La", "guest": "P", "share": 0.5, "nitrogen": 0}, "what": "one periodic stack of amorphous LaPO₄ and 4H-SiC(0001), with two interfaces", "formula": "La16C120H24O76P16Si120", "method": "Quenched from the melt with the learned potential PET-MAD, and partly relaxed in r²SCAN with the channel's inner planes held. The barriers use this stack's line-up, HSE06 edges for the channel, and dielectric-dependent PBE0 edges for the vibrating glass. The channel is two mirrored halves, whose backs are capped with hydrogen and face each other across a gap.", "check_against_measurements": {"summary": "Barriers for holes were compared with 18 photoemission values from three groups, mostly of simple oxides on GaN. A change of insulator within one group's values was 0.63 eV off, against 1.03 eV for predicting no change, but among the metal oxides alone it was hardly better than predicting no change. Barriers for electrons failed the same check (1.6 eV off, no better than no change), and oxynitrides, the interface's own dipole and the other properties are unchecked.", "properties": {"barrier for holes": {"bar": "missed, with an error in a change of 0.63 eV, where 0.5 was allowed and predicting no change gives 1.03", "least_change_taken_as_resolved": "0.65 eV"}}, "failed": {"barrier for electrons": "an error in a change of 1.63 eV, against a bar of 0.50 and 1.60 for predicting no change"}}, "known_limit": "Against 12 measured cases on GaN and SiC, ten of this method's conduction edges were within about 0.8 eV, as often high as low. MgO's was about 3 eV too low, and that of an oxide of Al and Ti 1.5 eV too high. So a change in the barrier for electrons between insulators was no better than predicting none.", "caveats": ["By our own rule, a cell is partly crystallised if its cations' strongest Bragg peak is over half a perfect crystal's. Glassy ones have 0.15 to 0.4 of it, and some lie between.", "The hybrid's gaps of these glasses can miss those of real films by about 2 eV either way. Silica's is 9.9 eV against a measured 8.9 (Afanas'ev and Stesmans, 2000), and MgO's barriers on GaN are 2.3 eV for holes and 0.1 for electrons, against a measured 1.2 and 2.8 (Supardan and colleagues, 2019)."], "quench_ps": 13.8, "partly_crystallised": false, "strongest_bragg_peak_of_the_cations": 0.246, "barriers_ev": {"electrons": 3.115, "holes": 1.244}, "r2scan_gap_at_one_k_point_ev": 0.015, "largest_force_left_ev_angstrom": 0.113, "structure_from_learned_potential": {"lattice_angstrom": [[9.228, 5.328, 0.0], [-9.228, 5.328, 0.0], [0.0, 0.0, 46.095]], "sites_fractional": [["Si", 0.9988, 0.4998, 0.5877], ["Si", 0.1622, 0.8331, 0.594], ["Si", 0.0002, 0.0015, 0.5939], ["Si", 0.169, 0.3317, 0.5981], ["Si", 0.3335, 0.6679, 0.5964], ["Si", 0.3307, 0.1644, 0.5966], ["Si", 0.4988, 0.4968, 0.5959], ["Si", 0.6652, 0.836, 0.5933], ["Si", 0.4943, 0.0015, 0.5939], ["Si", 0.6646, 0.3313, 0.5952], ["Si", 0.8358, 0.6742, 0.5954], ["Si", 0.822, 0.1573, 0.5953], ["C", 0.1666, 0.6657, 0.5808], ["C", 0.3281, 0.9991, 0.5802], ["C", 0.1675, 0.1687, 0.5811], ["C", 0.3324, 0.5003, 0.5823], ["C", 0.4975, 0.8335, 0.5809], ["C", 0.4987, 0.3316, 0.5813], ["C", 0.666, 0.6675, 0.582], ["C", 0.8311, 0.0001, 0.5801], ["C", 0.665, 0.1667, 0.5804], ["C", 0.8326, 0.5034, 0.5818], ["C", 0.9977, 0.8335, 0.5799], ["C", 0.9956, 0.3287, 0.5838], ["Si", 0.1676, 0.667, 0.5394], ["Si", 0.3322, 0.0006, 0.54], ["Si", 0.168, 0.1676, 0.5406], ["Si", 0.3334, 0.4996, 0.541], ["Si", 0.4995, 0.833, 0.5401], ["Si", 0.4987, 0.3322, 0.5405], ["Si", 0.6665, 0.667, 0.5403], ["Si", 0.8326, 0.0, 0.5396], ["Si", 0.666, 0.1663, 0.5399], ["Si", 0.8327, 0.501, 0.5396], ["Si", 0.9996, 0.8337, 0.5397], ["Si", 0.9993, 0.3315, 0.5402], ["C", 0.1667, 0.5, 0.5264], ["C", 0.3333, 0.8333, 0.5264], ["C", 0.1667, 1.0, 0.5264], ["C", 0.3333, 0.3333, 0.5264], ["C", 0.5, 0.6667, 0.5264], ["C", 0.5, 0.1667, 0.5264], ["C", 0.6667, 0.5, 0.5264], ["C", 0.8333, 0.8333, 0.5264], ["C", 0.6667, 1.0, 0.5264], ["C", 0.8333, 0.3333, 0.5264], ["C", 0.0, 0.6667, 0.5264], ["C", 0.0, 0.1667, 0.5264], ["Si", 0.1667, 0.5, 0.4853], ["Si", 0.3333, 0.8333, 0.4853], ["Si", 0.1667, 1.0, 0.4853], ["Si", 0.3333, 0.3333, 0.4853], ["Si", 0.5, 0.6667, 0.4853], ["Si", 0.5, 0.1667, 0.4853], ["Si", 0.6667, 0.5, 0.4853], ["Si", 0.8333, 0.8333, 0.4853], ["Si", 0.6667, 1.0, 0.4853], ["Si", 0.8333, 0.3333, 0.4853], ["Si", 0.0, 0.6667, 0.4853], ["Si", 0.0, 0.1667, 0.4853], ["C", 0.1667, 0.6667, 0.4716], ["C", 0.3333, 0.0, 0.4716], ["C", 0.1667, 0.1667, 0.4716], ["C", 0.3333, 0.5, 0.4716], ["C", 0.5, 0.8333, 0.4716], ["C", 0.5, 0.3333, 0.4716], ["C", 0.6667, 0.6667, 0.4716], ["C", 0.8333, 0.0, 0.4716], ["C", 0.6667, 0.1667, 0.4716], ["C", 0.8333, 0.5, 0.4716], ["C", 0.0, 0.8333, 0.4716], ["C", 0.0, 0.3333, 0.4716], ["Si", 0.1667, 0.6667, 0.4306], ["Si", 0.3333, 0.0, 0.4306], ["Si", 0.1667, 0.1667, 0.4306], ["Si", 0.3333, 0.5, 0.4306], ["Si", 0.5, 0.8333, 0.4306], ["Si", 0.5, 0.3333, 0.4306], ["Si", 0.6667, 0.6667, 0.4306], ["Si", 0.8333, 0.0, 0.4306], ["Si", 0.6667, 0.1667, 0.4306], ["Si", 0.8333, 0.5, 0.4306], ["Si", 0.0, 0.8333, 0.4306], ["Si", 0.0, 0.3333, 0.4306], ["C", 1.0, 0.5, 0.4171], ["C", 0.1667, 0.8333, 0.4171], ["C", 0.0, 0.0, 0.4171], ["C", 0.1667, 0.3333, 0.4171], ["C", 0.3333, 0.6667, 0.4171], ["C", 0.3333, 0.1667, 0.4171], ["C", 0.5, 0.5, 0.4171], ["C", 0.6667, 0.8333, 0.4171], ["C", 0.5, 1.0, 0.4171], ["C", 0.6667, 0.3333, 0.4171], ["C", 0.8333, 0.6667, 0.4171], ["C", 0.8333, 0.1667, 0.4171], ["Si", 1.0, 0.5, 0.376], ["Si", 0.1667, 0.8333, 0.376], ["Si", 0.0, 0.0, 0.376], ["Si", 0.1667, 0.3333, 0.376], ["Si", 0.3333, 0.6667, 0.376], ["Si", 0.3333, 0.1667, 0.376], ["Si", 0.5, 0.5, 0.376], ["Si", 0.6667, 0.8333, 0.376], ["Si", 0.5, 1.0, 0.376], ["Si", 0.6667, 0.3333, 0.376], ["Si", 0.8333, 0.6667, 0.376], ["Si", 0.8333, 0.1667, 0.376], ["C", 0.1667, 0.6667, 0.3623], ["C", 0.3333, 0.0, 0.3623], ["C", 0.1667, 0.1667, 0.3623], ["C", 0.3333, 0.5, 0.3623], ["C", 0.5, 0.8333, 0.3623], ["C", 0.5, 0.3333, 0.3623], ["C", 0.6667, 0.6667, 0.3623], ["C", 0.8333, 0.0, 0.3623], ["C", 0.6667, 0.1667, 0.3623], ["C", 0.8333, 0.5, 0.3623], ["C", 0.0, 0.8333, 0.3623], ["C", 0.0, 0.3333, 0.3623], ["H", 0.1667, 0.6667, 0.3391], ["H", 0.3333, 0.0, 0.3391], ["H", 0.1667, 0.1667, 0.3391], ["H", 0.3333, 0.5, 0.3391], ["H", 0.5, 0.8333, 0.3391], ["H", 0.5, 0.3333, 0.3391], ["H", 0.6667, 0.6667, 0.3391], ["H", 0.8333, 0.0, 0.3391], ["H", 0.6667, 0.1667, 0.3391], ["H", 0.8333, 0.5, 0.3391], ["H", 0.0, 0.8333, 0.3391], ["H", 0.0, 0.3333, 0.3391], ["Si", 0.9993, 0.4997, 0.0022], ["Si", 0.1701, 0.8376, 0.0003], ["Si", 0.0034, 0.0065, 0.9981], ["Si", 0.1647, 0.335, 0.0023], ["Si", 0.3355, 0.6743, 0.0], ["Si", 0.3332, 0.1692, 0.9993], ["Si", 0.5037, 0.5016, 0.999], ["Si", 0.6662, 0.8365, 0.0], ["Si", 0.4978, 0.9995, 0.0013], ["Si", 0.6702, 0.3366, 0.9982], ["Si", 0.8363, 0.6697, 0.9979], ["Si", 0.8357, 0.1687, 0.0017], ["C", 0.1666, 0.6682, 0.0137], ["C", 0.3338, 0.0028, 0.0144], ["C", 0.1677, 0.1706, 0.0141], ["C", 0.335, 0.5044, 0.012], ["C", 0.4993, 0.8349, 0.0148], ["C", 0.5025, 0.3352, 0.013], ["C", 0.6687, 0.6686, 0.013], ["C", 0.8355, 0.0025, 0.0137], ["C", 0.6665, 0.167, 0.0128], ["C", 0.8349, 0.503, 0.0136], ["C", 0.0029, 0.8378, 0.0123], ["C", 0.9999, 0.3352, 0.0158], ["Si", 0.1666, 0.6672, 0.0548], ["Si", 0.3332, 0.0006, 0.0548], ["Si", 0.1665, 0.1668, 0.0547], ["Si", 0.3343, 0.5012, 0.0543], ["Si", 0.4998, 0.8334, 0.0551], ["Si", 0.5008, 0.3339, 0.054], ["Si", 0.6672, 0.6666, 0.054], ["Si", 0.834, 0.0003, 0.0545], ["Si", 0.6663, 0.1666, 0.0544], ["Si", 0.8332, 0.5008, 0.0544], ["Si", 0.0003, 0.8342, 0.0538], ["Si", 0.9997, 0.3332, 0.0558], ["C", 0.1667, 0.5, 0.0682], ["C", 0.3333, 0.8333, 0.0682], ["C", 0.1667, 1.0, 0.0682], ["C", 0.3333, 0.3333, 0.0682], ["C", 0.5, 0.6667, 0.0682], ["C", 0.5, 0.1667, 0.0682], ["C", 0.6667, 0.5, 0.0682], ["C", 0.8333, 0.8333, 0.0682], ["C", 0.6667, 1.0, 0.0682], ["C", 0.8333, 0.3333, 0.0682], ["C", 0.0, 0.6667, 0.0682], ["C", 0.0, 0.1667, 0.0682], ["Si", 0.1667, 0.5, 0.1092], ["Si", 0.3333, 0.8333, 0.1092], ["Si", 0.1667, 1.0, 0.1092], ["Si", 0.3333, 0.3333, 0.1092], ["Si", 0.5, 0.6667, 0.1092], ["Si", 0.5, 0.1667, 0.1092], ["Si", 0.6667, 0.5, 0.1092], ["Si", 0.8333, 0.8333, 0.1092], ["Si", 0.6667, 1.0, 0.1092], ["Si", 0.8333, 0.3333, 0.1092], ["Si", 0.0, 0.6667, 0.1092], ["Si", 0.0, 0.1667, 0.1092], ["C", 0.1667, 0.6667, 0.1229], ["C", 0.3333, 0.0, 0.1229], ["C", 0.1667, 0.1667, 0.1229], ["C", 0.3333, 0.5, 0.1229], ["C", 0.5, 0.8333, 0.1229], ["C", 0.5, 0.3333, 0.1229], ["C", 0.6667, 0.6667, 0.1229], ["C", 0.8333, 0.0, 0.1229], ["C", 0.6667, 0.1667, 0.1229], ["C", 0.8333, 0.5, 0.1229], ["C", 0.0, 0.8333, 0.1229], ["C", 0.0, 0.3333, 0.1229], ["Si", 0.1667, 0.6667, 0.1639], ["Si", 0.3333, 0.0, 0.1639], ["Si", 0.1667, 0.1667, 0.1639], ["Si", 0.3333, 0.5, 0.1639], ["Si", 0.5, 0.8333, 0.1639], ["Si", 0.5, 0.3333, 0.1639], ["Si", 0.6667, 0.6667, 0.1639], ["Si", 0.8333, 0.0, 0.1639], ["Si", 0.6667, 0.1667, 0.1639], ["Si", 0.8333, 0.5, 0.1639], ["Si", 0.0, 0.8333, 0.1639], ["Si", 0.0, 0.3333, 0.1639], ["C", 1.0, 0.5, 0.1774], ["C", 0.1667, 0.8333, 0.1774], ["C", 0.0, 0.0, 0.1774], ["C", 0.1667, 0.3333, 0.1774], ["C", 0.3333, 0.6667, 0.1774], ["C", 0.3333, 0.1667, 0.1774], ["C", 0.5, 0.5, 0.1774], ["C", 0.6667, 0.8333, 0.1774], ["C", 0.5, 1.0, 0.1774], ["C", 0.6667, 0.3333, 0.1774], ["C", 0.8333, 0.6667, 0.1774], ["C", 0.8333, 0.1667, 0.1774], ["Si", 1.0, 0.5, 0.2185], ["Si", 0.1667, 0.8333, 0.2185], ["Si", 0.0, 0.0, 0.2185], ["Si", 0.1667, 0.3333, 0.2185], ["Si", 0.3333, 0.6667, 0.2185], ["Si", 0.3333, 0.1667, 0.2185], ["Si", 0.5, 0.5, 0.2185], ["Si", 0.6667, 0.8333, 0.2185], ["Si", 0.5, 1.0, 0.2185], ["Si", 0.6667, 0.3333, 0.2185], ["Si", 0.8333, 0.6667, 0.2185], ["Si", 0.8333, 0.1667, 0.2185], ["C", 0.1667, 0.6667, 0.2322], ["C", 0.3333, 0.0, 0.2322], ["C", 0.1667, 0.1667, 0.2322], ["C", 0.3333, 0.5, 0.2322], ["C", 0.5, 0.8333, 0.2322], ["C", 0.5, 0.3333, 0.2322], ["C", 0.6667, 0.6667, 0.2322], ["C", 0.8333, 0.0, 0.2322], ["C", 0.6667, 0.1667, 0.2322], ["C", 0.8333, 0.5, 0.2322], ["C", 0.0, 0.8333, 0.2322], ["C", 0.0, 0.3333, 0.2322], ["H", 0.1667, 0.6667, 0.2554], ["H", 0.3333, 0.0, 0.2554], ["H", 0.1667, 0.1667, 0.2554], ["H", 0.3333, 0.5, 0.2554], ["H", 0.5, 0.8333, 0.2554], ["H", 0.5, 0.3333, 0.2554], ["H", 0.6667, 0.6667, 0.2554], ["H", 0.8333, 0.0, 0.2554], ["H", 0.6667, 0.1667, 0.2554], ["H", 0.8333, 0.5, 0.2554], ["H", 0.0, 0.8333, 0.2554], ["H", 0.0, 0.3333, 0.2554], ["O", 0.6543, 0.4866, 0.775], ["P", 0.0429, 0.9483, 0.8827], ["La", 0.7844, 0.4888, 0.9245], ["O", 0.6899, 0.3446, 0.964], ["O", 0.2118, 0.0322, 0.8884], ["O", 0.668, 0.8491, 0.6301], ["O", 0.8288, 0.5692, 0.7237], ["O", 0.4151, 0.3455, 0.8094], ["P", 0.6557, 0.9062, 0.8613], ["P", 0.0982, 0.6522, 0.8281], ["O", 0.198, 0.5875, 0.8167], ["O", 0.0022, 0.4752, 0.9657], ["O", 0.6761, 0.338, 0.6295], ["O", 0.0047, 0.2468, 0.6949], ["P", 0.7999, 0.4588, 0.8526], ["P", 0.9991, 0.3361, 0.9523], ["O", 0.7347, 0.9867, 0.7823], ["P", 0.2952, 0.1243, 0.725], ["O", 0.6728, 0.8559, 0.8906], ["O", 0.711, 0.6591, 0.6779], ["O", 0.4383, 0.2433, 0.7391], ["La", 0.1707, 0.4042, 0.7237], ["O", 0.0124, 0.4824, 0.7659], ["O", 0.5251, 0.9386, 0.7361], ["La", 0.5802, 0.5421, 0.7354], ["O", 0.9969, 0.0493, 0.8988], ["O", 0.6579, 0.8457, 0.966], ["O", 0.3442, 0.8571, 0.9188], ["O", 0.185, 0.1751, 0.7216], ["O", 0.9663, 0.5169, 0.8422], ["La", 0.476, 0.835, 0.8023], ["O", 0.8644, 0.8453, 0.7867], ["P", 0.7243, 0.9844, 0.6516], ["O", 0.002, 0.3373, 0.9208], ["O", 0.2326, 0.9817, 0.7419], ["O", 0.3332, 0.104, 0.6926], ["O", 0.7866, 0.5926, 0.8579], ["La", 0.383, 0.9904, 0.8645], ["O", 0.9901, 0.9959, 0.6279], ["O", 0.3305, 0.4283, 0.7657], ["O", 0.8646, 0.1992, 0.9658], ["O", 0.6384, 0.6076, 0.9188], ["La", 0.7841, 0.1048, 0.7175], ["La", 0.8093, 0.8592, 0.93], ["O", 0.4718, 0.9768, 0.9655], ["La", 0.3168, 0.9056, 0.662], ["O", 0.869, 0.5529, 0.6702], ["La", 0.2129, 0.2005, 0.9261], ["P", 0.8579, 0.6966, 0.6649], ["O", 0.8348, 0.9899, 0.6726], ["O", 0.7816, 0.881, 0.7365], ["O", 0.9705, 0.8048, 0.8992], ["O", 0.7937, 0.1222, 0.6314], ["P", 0.2599, 0.48, 0.8277], ["O", 0.5066, 0.4962, 0.6309], ["La", 0.4744, 0.6394, 0.6655], ["La", 0.1029, 0.1325, 0.6667], ["O", 0.1499, 0.8156, 0.6283], ["P", 0.4949, 0.4811, 0.929], ["O", 0.4456, 0.0234, 0.8157], ["La", 0.9313, 0.0818, 0.8218], ["La", 0.5274, 0.3236, 0.6648], ["O", 0.1371, 0.3367, 0.9661], ["P", 0.3385, 0.8441, 0.9505], ["O", 0.9896, 0.8243, 0.677], ["O", 0.4143, 0.4365, 0.6923], ["O", 0.3188, 0.1629, 0.9651], ["O", 0.4206, 0.5949, 0.8305], ["O", 0.5025, 0.3453, 0.921], ["O", 0.4389, 0.677, 0.7195], ["O", 0.1537, 0.1974, 0.7944], ["O", 0.3354, 0.6804, 0.6314], ["O", 0.6984, 0.3738, 0.8278], ["O", 0.4997, 0.4978, 0.9638], ["P", 0.3965, 0.789, 0.7303], ["O", 0.3315, 0.1619, 0.632], ["O", 0.8388, 0.6852, 0.6311], ["O", 0.308, 0.7323, 0.7591], ["O", 0.0201, 0.5203, 0.7081], ["O", 0.5976, 0.9571, 0.6713], ["O", 0.286, 0.7827, 0.7078], ["O", 0.1982, 0.8363, 0.9645], ["O", 0.9725, 0.2403, 0.7535], ["P", 0.2857, 0.3464, 0.7947], ["O", 0.0128, 0.9452, 0.8506], ["O", 0.0593, 0.7101, 0.802], ["O", 0.9152, 0.2849, 0.8042], ["O", 0.3517, 0.463, 0.9198], ["O", 0.4898, 0.0096, 0.6281], ["O", 0.7583, 0.2627, 0.7608], ["O", 0.493, 0.8589, 0.8565], ["O", 0.7803, 0.3739, 0.88], ["O", 0.1668, 0.3272, 0.6326], ["O", 0.1856, 0.7648, 0.8505], ["La", 0.0705, 0.719, 0.7495], ["O", 0.8431, 0.6703, 0.9632], ["P", 0.8662, 0.484, 0.7016], ["P", 0.753, 0.8629, 0.7689], ["P", 0.9141, 0.321, 0.7725], ["O", 0.7483, 0.3264, 0.6985], ["O", 0.3349, 0.7048, 0.9641], ["O", 0.6905, 0.8349, 0.8351], ["O", 0.7506, 0.0689, 0.8561], ["La", 0.5516, 0.2371, 0.7853], ["La", 0.6561, 0.6014, 0.8168], ["O", 0.601, 0.7223, 0.7742], ["O", 0.1707, 0.3793, 0.851], ["O", 0.0079, 0.0207, 0.9635]]}, "structure_after_r2scan": {"lattice_angstrom": [[9.228, 5.328, 0.0], [-9.228, 5.328, 0.0], [0.0, 0.0, 46.095]], "sites_fractional": [["Si", 0.9996, 0.4994, 0.5884], ["Si", 0.1638, 0.8322, 0.5944], ["Si", 0.0019, 0.0012, 0.5941], ["Si", 0.1701, 0.3315, 0.5985], ["Si", 0.3361, 0.6662, 0.5973], ["Si", 0.3312, 0.1647, 0.5964], ["Si", 0.5014, 0.4958, 0.5963], ["Si", 0.6659, 0.8353, 0.5943], ["Si", 0.4952, 0.0027, 0.5951], ["Si", 0.6698, 0.3332, 0.595], ["Si", 0.8373, 0.6726, 0.5959], ["Si", 0.8236, 0.1566, 0.5958], ["C", 0.1684, 0.664, 0.581], ["C", 0.328, 0.9979, 0.5802], ["C", 0.1672, 0.1674, 0.5807], ["C", 0.3334, 0.4981, 0.5824], ["C", 0.4979, 0.8334, 0.5815], ["C", 0.5, 0.3299, 0.5812], ["C", 0.6669, 0.6669, 0.5824], ["C", 0.8309, 0.9987, 0.5803], ["C", 0.6651, 0.1648, 0.5806], ["C", 0.8344, 0.5037, 0.5811], ["C", 0.9986, 0.8322, 0.5801], ["C", 0.9959, 0.3277, 0.5839], ["Si", 0.1679, 0.6669, 0.5396], ["Si", 0.3327, 0.0006, 0.5401], ["Si", 0.1682, 0.1677, 0.5404], ["Si", 0.3338, 0.4996, 0.5412], ["Si", 0.4997, 0.8334, 0.5405], ["Si", 0.4993, 0.3322, 0.5406], ["Si", 0.667, 0.6672, 0.5407], ["Si", 0.8328, 0.9998, 0.5399], ["Si", 0.6661, 0.1659, 0.5402], ["Si", 0.8334, 0.5013, 0.5396], ["Si", 1.0, 0.8337, 0.5399], ["Si", 0.9995, 0.3317, 0.5403], ["C", 0.1667, 0.5, 0.5264], ["C", 0.3333, 0.8333, 0.5264], ["C", 0.1667, 1.0, 0.5264], ["C", 0.3333, 0.3333, 0.5264], ["C", 0.5, 0.6667, 0.5264], ["C", 0.5, 0.1667, 0.5264], ["C", 0.6667, 0.5, 0.5264], ["C", 0.8333, 0.8333, 0.5264], ["C", 0.6667, 1.0, 0.5264], ["C", 0.8333, 0.3333, 0.5264], ["C", 0.0, 0.6667, 0.5264], ["C", 0.0, 0.1667, 0.5264], ["Si", 0.1667, 0.5, 0.4853], ["Si", 0.3333, 0.8333, 0.4853], ["Si", 0.1667, 1.0, 0.4853], ["Si", 0.3333, 0.3333, 0.4853], ["Si", 0.5, 0.6667, 0.4853], ["Si", 0.5, 0.1667, 0.4853], ["Si", 0.6667, 0.5, 0.4853], ["Si", 0.8333, 0.8333, 0.4853], ["Si", 0.6667, 1.0, 0.4853], ["Si", 0.8333, 0.3333, 0.4853], ["Si", 0.0, 0.6667, 0.4853], ["Si", 0.0, 0.1667, 0.4853], ["C", 0.1667, 0.6667, 0.4716], ["C", 0.3333, 0.0, 0.4716], ["C", 0.1667, 0.1667, 0.4716], ["C", 0.3333, 0.5, 0.4716], ["C", 0.5, 0.8333, 0.4716], ["C", 0.5, 0.3333, 0.4716], ["C", 0.6667, 0.6667, 0.4716], ["C", 0.8333, 0.0, 0.4716], ["C", 0.6667, 0.1667, 0.4716], ["C", 0.8333, 0.5, 0.4716], ["C", 0.0, 0.8333, 0.4716], ["C", 0.0, 0.3333, 0.4716], ["Si", 0.1667, 0.6667, 0.4306], ["Si", 0.3333, 0.0, 0.4306], ["Si", 0.1667, 0.1667, 0.4306], ["Si", 0.3333, 0.5, 0.4306], ["Si", 0.5, 0.8333, 0.4306], ["Si", 0.5, 0.3333, 0.4306], ["Si", 0.6667, 0.6667, 0.4306], ["Si", 0.8333, 0.0, 0.4306], ["Si", 0.6667, 0.1667, 0.4306], ["Si", 0.8333, 0.5, 0.4306], ["Si", 0.0, 0.8333, 0.4306], ["Si", 0.0, 0.3333, 0.4306], ["C", 1.0, 0.5, 0.4171], ["C", 0.1667, 0.8333, 0.4171], ["C", 0.0, 0.0, 0.4171], ["C", 0.1667, 0.3333, 0.4171], ["C", 0.3333, 0.6667, 0.4171], ["C", 0.3333, 0.1667, 0.4171], ["C", 0.5, 0.5, 0.4171], ["C", 0.6667, 0.8333, 0.4171], ["C", 0.5, 1.0, 0.4171], ["C", 0.6667, 0.3333, 0.4171], ["C", 0.8333, 0.6667, 0.4171], ["C", 0.8333, 0.1667, 0.4171], ["Si", 1.0, 0.5, 0.376], ["Si", 0.1667, 0.8333, 0.376], ["Si", 0.0, 0.0, 0.376], ["Si", 0.1667, 0.3333, 0.376], ["Si", 0.3333, 0.6667, 0.376], ["Si", 0.3333, 0.1667, 0.376], ["Si", 0.5, 0.5, 0.376], ["Si", 0.6667, 0.8333, 0.376], ["Si", 0.5, 1.0, 0.376], ["Si", 0.6667, 0.3333, 0.376], ["Si", 0.8333, 0.6667, 0.376], ["Si", 0.8333, 0.1667, 0.376], ["C", 0.1667, 0.6667, 0.3623], ["C", 0.3333, 0.0, 0.3623], ["C", 0.1667, 0.1667, 0.3623], ["C", 0.3333, 0.5, 0.3623], ["C", 0.5, 0.8333, 0.3623], ["C", 0.5, 0.3333, 0.3623], ["C", 0.6667, 0.6667, 0.3623], ["C", 0.8333, 0.0, 0.3623], ["C", 0.6667, 0.1667, 0.3623], ["C", 0.8333, 0.5, 0.3623], ["C", 0.0, 0.8333, 0.3623], ["C", 0.0, 0.3333, 0.3623], ["H", 0.1667, 0.6667, 0.3391], ["H", 0.3333, 0.0, 0.3391], ["H", 0.1667, 0.1667, 0.3391], ["H", 0.3333, 0.5, 0.3391], ["H", 0.5, 0.8333, 0.3391], ["H", 0.5, 0.3333, 0.3391], ["H", 0.6667, 0.6667, 0.3391], ["H", 0.8333, 0.0, 0.3391], ["H", 0.6667, 0.1667, 0.3391], ["H", 0.8333, 0.5, 0.3391], ["H", 0.0, 0.8333, 0.3391], ["H", 0.0, 0.3333, 0.3391], ["Si", 0.9993, 0.4975, 0.001], ["Si", 0.17, 0.8356, 0.9996], ["Si", 0.0034, 0.0051, 0.9974], ["Si", 0.1658, 0.3334, 0.0023], ["Si", 0.3355, 0.6715, 0.0003], ["Si", 0.3324, 0.1696, 0.998], ["Si", 0.5039, 0.5017, 0.9988], ["Si", 0.6667, 0.8352, 0.9998], ["Si", 0.4978, 0.9981, 0.0003], ["Si", 0.6694, 0.3357, 0.9975], ["Si", 0.8354, 0.6682, 0.9974], ["Si", 0.8358, 0.1676, 0.0013], ["C", 0.1655, 0.6658, 0.0134], ["C", 0.3335, 0.0023, 0.0135], ["C", 0.166, 0.1681, 0.014], ["C", 0.335, 0.5025, 0.0123], ["C", 0.4993, 0.834, 0.0147], ["C", 0.5011, 0.3339, 0.0126], ["C", 0.668, 0.6669, 0.0131], ["C", 0.8349, 0.0012, 0.0136], ["C", 0.6659, 0.1655, 0.0123], ["C", 0.8348, 0.501, 0.013], ["C", 0.0024, 0.8357, 0.0118], ["C", 0.9998, 0.3339, 0.0155], ["Si", 0.1662, 0.6667, 0.0545], ["Si", 0.3334, 0.001, 0.0542], ["Si", 0.1668, 0.1665, 0.0545], ["Si", 0.3345, 0.501, 0.0542], ["Si", 0.5002, 0.8336, 0.0548], ["Si", 0.5007, 0.3337, 0.0536], ["Si", 0.6674, 0.6667, 0.0539], ["Si", 0.8343, 0.0004, 0.0543], ["Si", 0.6662, 0.1664, 0.054], ["Si", 0.8336, 0.5008, 0.054], ["Si", 0.0007, 0.8342, 0.0535], ["Si", 0.9999, 0.3334, 0.0555], ["C", 0.1667, 0.5, 0.0682], ["C", 0.3333, 0.8333, 0.0682], ["C", 0.1667, 1.0, 0.0682], ["C", 0.3333, 0.3333, 0.0682], ["C", 0.5, 0.6667, 0.0682], ["C", 0.5, 0.1667, 0.0682], ["C", 0.6667, 0.5, 0.0682], ["C", 0.8333, 0.8333, 0.0682], ["C", 0.6667, 1.0, 0.0682], ["C", 0.8333, 0.3333, 0.0682], ["C", 0.0, 0.6667, 0.0682], ["C", 0.0, 0.1667, 0.0682], ["Si", 0.1667, 0.5, 0.1092], ["Si", 0.3333, 0.8333, 0.1092], ["Si", 0.1667, 1.0, 0.1092], ["Si", 0.3333, 0.3333, 0.1092], ["Si", 0.5, 0.6667, 0.1092], ["Si", 0.5, 0.1667, 0.1092], ["Si", 0.6667, 0.5, 0.1092], ["Si", 0.8333, 0.8333, 0.1092], ["Si", 0.6667, 1.0, 0.1092], ["Si", 0.8333, 0.3333, 0.1092], ["Si", 0.0, 0.6667, 0.1092], ["Si", 0.0, 0.1667, 0.1092], ["C", 0.1667, 0.6667, 0.1229], ["C", 0.3333, 0.0, 0.1229], ["C", 0.1667, 0.1667, 0.1229], ["C", 0.3333, 0.5, 0.1229], ["C", 0.5, 0.8333, 0.1229], ["C", 0.5, 0.3333, 0.1229], ["C", 0.6667, 0.6667, 0.1229], ["C", 0.8333, 0.0, 0.1229], ["C", 0.6667, 0.1667, 0.1229], ["C", 0.8333, 0.5, 0.1229], ["C", 0.0, 0.8333, 0.1229], ["C", 0.0, 0.3333, 0.1229], ["Si", 0.1667, 0.6667, 0.1639], ["Si", 0.3333, 0.0, 0.1639], ["Si", 0.1667, 0.1667, 0.1639], ["Si", 0.3333, 0.5, 0.1639], ["Si", 0.5, 0.8333, 0.1639], ["Si", 0.5, 0.3333, 0.1639], ["Si", 0.6667, 0.6667, 0.1639], ["Si", 0.8333, 0.0, 0.1639], ["Si", 0.6667, 0.1667, 0.1639], ["Si", 0.8333, 0.5, 0.1639], ["Si", 0.0, 0.8333, 0.1639], ["Si", 0.0, 0.3333, 0.1639], ["C", 1.0, 0.5, 0.1774], ["C", 0.1667, 0.8333, 0.1774], ["C", 0.0, 0.0, 0.1774], ["C", 0.1667, 0.3333, 0.1774], ["C", 0.3333, 0.6667, 0.1774], ["C", 0.3333, 0.1667, 0.1774], ["C", 0.5, 0.5, 0.1774], ["C", 0.6667, 0.8333, 0.1774], ["C", 0.5, 1.0, 0.1774], ["C", 0.6667, 0.3333, 0.1774], ["C", 0.8333, 0.6667, 0.1774], ["C", 0.8333, 0.1667, 0.1774], ["Si", 1.0, 0.5, 0.2185], ["Si", 0.1667, 0.8333, 0.2185], ["Si", 0.0, 0.0, 0.2185], ["Si", 0.1667, 0.3333, 0.2185], ["Si", 0.3333, 0.6667, 0.2185], ["Si", 0.3333, 0.1667, 0.2185], ["Si", 0.5, 0.5, 0.2185], ["Si", 0.6667, 0.8333, 0.2185], ["Si", 0.5, 1.0, 0.2185], ["Si", 0.6667, 0.3333, 0.2185], ["Si", 0.8333, 0.6667, 0.2185], ["Si", 0.8333, 0.1667, 0.2185], ["C", 0.1667, 0.6667, 0.2322], ["C", 0.3333, 0.0, 0.2322], ["C", 0.1667, 0.1667, 0.2322], ["C", 0.3333, 0.5, 0.2322], ["C", 0.5, 0.8333, 0.2322], ["C", 0.5, 0.3333, 0.2322], ["C", 0.6667, 0.6667, 0.2322], ["C", 0.8333, 0.0, 0.2322], ["C", 0.6667, 0.1667, 0.2322], ["C", 0.8333, 0.5, 0.2322], ["C", 0.0, 0.8333, 0.2322], ["C", 0.0, 0.3333, 0.2322], ["H", 0.1667, 0.6667, 0.2554], ["H", 0.3333, 0.0, 0.2554], ["H", 0.1667, 0.1667, 0.2554], ["H", 0.3333, 0.5, 0.2554], ["H", 0.5, 0.8333, 0.2554], ["H", 0.5, 0.3333, 0.2554], ["H", 0.6667, 0.6667, 0.2554], ["H", 0.8333, 0.0, 0.2554], ["H", 0.6667, 0.1667, 0.2554], ["H", 0.8333, 0.5, 0.2554], ["H", 0.0, 0.8333, 0.2554], ["H", 0.0, 0.3333, 0.2554], ["O", 0.6569, 0.4144, 0.78], ["P", 0.0603, 0.912, 0.8858], ["La", 0.7762, 0.4841, 0.9229], ["O", 0.6849, 0.3413, 0.9633], ["O", 0.2187, 0.0022, 0.8977], ["O", 0.6662, 0.8473, 0.6308], ["O", 0.8369, 0.5885, 0.7283], ["O", 0.4174, 0.2795, 0.8141], ["P", 0.6469, 0.8646, 0.8638], ["P", 0.0771, 0.5489, 0.8369], ["O", 0.1794, 0.4925, 0.8235], ["O", 0.0023, 0.468, 0.9641], ["O", 0.6932, 0.3427, 0.6289], ["O", 0.0069, 0.2234, 0.7002], ["P", 0.7834, 0.3712, 0.8603], ["P", 0.0027, 0.3284, 0.9519], ["O", 0.7499, 0.9094, 0.7909], ["P", 0.2856, 0.0657, 0.7263], ["O", 0.6569, 0.8705, 0.8963], ["O", 0.7193, 0.6719, 0.6771], ["O", 0.4237, 0.1708, 0.744], ["La", 0.1553, 0.3702, 0.7329], ["O", 0.9969, 0.4061, 0.7689], ["O", 0.5266, 0.8613, 0.7434], ["La", 0.5627, 0.4555, 0.7402], ["O", 0.996, 0.015, 0.8898], ["O", 0.6598, 0.841, 0.9658], ["O", 0.3412, 0.835, 0.9186], ["O", 0.1868, 0.1299, 0.7224], ["O", 0.9471, 0.4117, 0.8512], ["La", 0.4789, 0.7715, 0.8026], ["O", 0.8802, 0.7651, 0.7878], ["P", 0.7264, 0.9824, 0.6523], ["O", 0.0127, 0.3182, 0.9205], ["O", 0.2108, 0.913, 0.7397], ["O", 0.3393, 0.0592, 0.6943], ["O", 0.7885, 0.5173, 0.8647], ["La", 0.3331, 0.9, 0.8643], ["O", 0.9916, 0.9963, 0.6279], ["O", 0.3213, 0.3616, 0.7719], ["O", 0.8653, 0.1953, 0.9654], ["O", 0.6343, 0.6105, 0.9176], ["La", 0.7906, 0.0405, 0.7223], ["La", 0.812, 0.8575, 0.9298], ["O", 0.4704, 0.9708, 0.9645], ["La", 0.3142, 0.8631, 0.6638], ["O", 0.8859, 0.5691, 0.6743], ["La", 0.2135, 0.208, 0.9215], ["P", 0.8649, 0.7037, 0.6653], ["O", 0.84, 0.9857, 0.6721], ["O", 0.7957, 0.8353, 0.7415], ["O", 0.9677, 0.7752, 0.9036], ["O", 0.7935, 0.1194, 0.6316], ["P", 0.2702, 0.4142, 0.8345], ["O", 0.5089, 0.4874, 0.6309], ["La", 0.4673, 0.5994, 0.6693], ["La", 0.11, 0.1236, 0.6685], ["O", 0.1538, 0.8104, 0.6284], ["P", 0.4914, 0.4874, 0.9291], ["O", 0.4103, 0.9342, 0.8142], ["La", 0.9379, 0.0179, 0.8302], ["La", 0.529, 0.2803, 0.6645], ["O", 0.1399, 0.3321, 0.9663], ["P", 0.3374, 0.8346, 0.9503], ["O", 0.9981, 0.8378, 0.675], ["O", 0.4282, 0.3907, 0.6906], ["O", 0.312, 0.17, 0.964], ["O", 0.427, 0.5394, 0.8323], ["O", 0.4924, 0.3492, 0.92], ["O", 0.4403, 0.5999, 0.7266], ["O", 0.1537, 0.1277, 0.8007], ["O", 0.3415, 0.6734, 0.6323], ["O", 0.6829, 0.2953, 0.8348], ["O", 0.5036, 0.5032, 0.9636], ["P", 0.4001, 0.7198, 0.7322], ["O", 0.3248, 0.1585, 0.6314], ["O", 0.8466, 0.6783, 0.6314], ["O", 0.2801, 0.6606, 0.7559], ["O", 0.008, 0.5092, 0.7141], ["O", 0.6048, 0.9626, 0.6725], ["O", 0.3408, 0.7288, 0.7022], ["O", 0.1985, 0.8315, 0.9637], ["O", 0.9715, 0.1691, 0.7584], ["P", 0.2835, 0.2782, 0.8008], ["O", 0.0751, 0.8896, 0.8535], ["O", 0.0304, 0.6076, 0.8121], ["O", 0.9198, 0.2164, 0.8092], ["O", 0.3491, 0.4734, 0.9208], ["O", 0.4837, 0.012, 0.6294], ["O", 0.7494, 0.1764, 0.7664], ["O", 0.4853, 0.8007, 0.855], ["O", 0.7509, 0.2942, 0.8889], ["O", 0.1662, 0.3226, 0.6329], ["O", 0.1634, 0.6573, 0.86], ["La", 0.0437, 0.6721, 0.7614], ["O", 0.8383, 0.6669, 0.9627], ["P", 0.8645, 0.4967, 0.7061], ["P", 0.7671, 0.7949, 0.7733], ["P", 0.908, 0.2452, 0.7777], ["O", 0.7267, 0.3498, 0.7033], ["O", 0.3345, 0.6977, 0.9645], ["O", 0.7065, 0.7746, 0.8482], ["O", 0.733, 0.0168, 0.8505], ["La", 0.5443, 0.1648, 0.7902], ["La", 0.6582, 0.5309, 0.8219], ["O", 0.6156, 0.6541, 0.7778], ["O", 0.2087, 0.3255, 0.8611], ["O", 0.0044, 0.0175, 0.9627]]}, "definitions": "The barrier for holes is the channel's valence edge less the insulator's, and that for electrons is the insulator's conduction edge less the channel's. By our own rule, the glass's valence edge passes over one filled level for every 20 anions, which in oxides usually puts it 0.2 to 0.7 eV under the highest, and with nitrogen can put it further. Its conduction edge passes over up to as many empty levels that are spread over fewer than ten atoms.", "run_times": ["r²SCAN and HSE06 on the channel's crystal (8 atoms): 8 s on 16 vCPUs (Intel Xeon).", "melt, quench and vibrations of the glass with PET-MAD, 6 runs (102 atoms): 2,076 to 2,611 s each on 4 vCPUs (AMD EPYC).", "r²SCAN relaxation of the glass in the DFT code, 6 runs (102 atoms): 250 to 768 s each on 16 vCPUs (AMD EPYC, Intel Xeon).", "levels of the glass in the DFT code, once with HSE06 and twice with dielectric-dependent PBE0, 6 runs (102 atoms): 249 to 305 s each on 16 vCPUs (AMD EPYC).", "melt and quench of the insulator on the channel with PET-MAD, 10 runs (276 atoms): 1,355 to 2,078 s each on 16 vCPUs (AMD EPYC).", "r²SCAN relaxation of the stack in the DFT code, 10 runs (372 atoms): 256 to 1,063 s each on 16 vCPUs (AMD EPYC, Intel Xeon)."]}